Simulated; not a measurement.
{"formula": "MgHg3Te4", "space_group": "P-43m", "property": "point defect", "of": {"defect": "Mg on Hg's site"}, "method": {"name": "r²SCAN+rVV10 supercell at one k-point, searched from several starting structures in PBEsol, corrected for its size, and set against HSE06's band edges", "program": "VASP 6.6.1, with our DFT code for the band edges and the permittivity, and pydefect 0.10.1 for the correction", "known_error": "This sort of defect wasn't checked systematically, but donors' levels deeper than 0.1 eV were 0.4 eV from measured ones on average, and anion vacancies' 0.6 eV; formation energies were 0.5 eV off for Schottky and Frenkel pairs, nearly all in halides, and a like calculation of neutral oxygen vacancies was 0.8 eV off."}, "notes": ["Charges from +2 to −2 were calculated, in a supercell of 48 atoms whose images lie 11.3 Å apart. There, at one mean-value k-point, away from Γ, VASP relaxed 16 defect structures with PBEsol, and then, with r²SCAN+rVV10, the best at each charge that the defect held. A relaxation stops, often at its first step in the second functional, once it is predicted to gain under 4 meV more in the first or 8 meV in the second, and that gain is counted. One that runs out of steps may have up to 50 meV left. The size correction (after Kumagai and Oba) uses a static permittivity of 16.8, from our DFT code's perturbation theory with r²SCAN. That functional gives this crystal a direct gap of only 0.40 eV, so the permittivity is a rough one, from a coarse k-mesh that avoids the points of high symmetry.", "An electron that might trap itself beside it wasn't sought. Only the nearest neighbours are listed, so longer bonds may be left out.", "The remaining notes are on the crystal's structure and ground state.", "The ground state's two gaps alone don't show whether spin–orbit coupling has inverted the bands.", "With spin–orbit coupling a gap in r²SCAN+rVV10 is usually too narrow, unless the bands are inverted, so it needn't be nearer the real one than the gap without."], "caution": "Some of these results are doubtful; see the notes after them.", "structure": {"cell": {"a": 6.504}, "sites": [["Mg", "1a", 0, 0, 0], ["Hg", "3c", 0, 0.5, 0.5], ["Te", "4e", 0.2473, 0.2473, 0.2473]], "relaxed_in": "r²SCAN+rVV10", "starting_structure": "a calculated one, made by putting other elements into a structure from the Materials Project or the Crystallography Open Database and relaxing it with the learned potential PET-OMat"}, "values": {"host_band_gap_eV": 0.77, "stable_charges": [0], "transition_levels": [], "formation_energy_with_fermi_level_at_valence_band_top_eV": {"0": 0.03}, "formation_energy_with_fermi_level_in_mid_gap_eV": 0.03, "growth_for_these_energies": {"favours_the_defect": "most", "chemical_potentials_from_elements_at_0_K_eV": {"Mg": -1.74, "Hg": 0.0}, "in_equilibrium_with": ["the phases into which the crystal would decompose, in its place", "solid HgTe from the Materials Project", "solid MgTe from the Materials Project"]}}, "ground_state": {"method": "r²SCAN+rVV10", "program": "our DFT code", "energy_above_hull_meV_per_atom": 13, "magnetic_order": "none"}, "notes_on_the_results": {"notes": ["Aligned by the mean electrostatic potential, HSE06's valence-band top lies 0.21 eV below r²SCAN+rVV10's, and its conduction-band bottom 0.19 eV above r²SCAN+rVV10's, whose gap is 0.36 eV with the supercell's settings. These values leave out spin–orbit coupling, which narrows the ground state's gap by 0.24 eV. Unless it is said below, a deep level stays put while those edges move, so its depth changes by that edge's shift.", "The defect is neutral at every Fermi level, with no level in the gap.", "At a charge of 0, it has 4 Te at 2.80 Å, where Hg had 4 Te at 2.83 Å.", "These energies put the crystal 13 meV per atom above its competing phases of other formulas, which is within the functional's error, so it is taken as level with them, which narrows the chemical potentials' range or fixes them.", "With the Fermi level at the valence-band top, the formation energy is 1.05 eV at a charge of +2. By these runs that charge is never stable, and in a larger cell the defect may not keep it.", "Another form of this crystal is 1 meV per atom lower, so this one may be unstable to a distortion that this supercell can't hold.", "The remaining notes are on the crystal's structure and ground state.", "In r²SCAN+rVV10, a gap as narrow as this crystal's is often half the real one, or less."]}, "run_times": {"this_property": ["Our DFT code, r²SCAN single point, 2 runs (8 atoms): 5 s (32 k-points) and 10 s (128 k-points) on 4 vCPUs (Intel Xeon 6975P-C).", "Our DFT code, r²SCAN single point with band energies, 3 runs (8 atoms, 5×5×5 k-mesh): from 7 s (bands at 4 k-points) to 26 s (bands at 36 k-points) on 4 vCPUs, summing to 45 s.", "Our DFT code, HSE06 single point with band energies (8 atoms, 54 k-points, bands at 1 k-point): 41 s on 16 vCPUs (AMD EPYC).", "Our DFT code, r²SCAN DFPT permittivity and Born charges with their ground state (8 atoms, 32 k-points): 5.0 min on 4 vCPUs (Intel Xeon 6975P-C).", "Our DFT code, r²SCAN DFPT Γ-point phonons with their ground state (8 atoms, 32 k-points): 13 min on 4 vCPUs (Intel Xeon 6975P-C).", "pydefect, finite-size charge corrections, 13 runs: 2 to 3 s each on 4 vCPUs (AMD EPYC), summing to 34 s.", "Its runs, timed or not, include those on the perfect crystal, and any on an element, but not those behind its hull of competing phases."]}}